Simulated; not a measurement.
{"formula": "Sc5NpN6", "space_group": "C2/m", "property": "electric field gradients and quadrupole couplings", "method": {"name": "r²SCAN", "program": "dft", "known_error": "In our tests on 74 crystals, none a known magnet or with a U, 83 quadrupole couplings lay typically 10% from the measured ones, but small ones can be far off, and in four salts with nearly degenerate d orbitals Fe's Mössbauer splittings were mostly 1.6 to 3 times too large."}, "notes": ["The gradients are for atoms at rest. Vzz is the tensor's principal value of largest size. A coupling is the size of eQVzz/h, for the isotope's tabulated quadrupole moment Q (Stone, IAEA, INDC(NDS)-0833, 2021). A site's number counts its element's sites in the structure's order.", "Spin–orbit coupling is left out, which can move the gradients at and beside Np. In our tests it moved some heavy elements' by next to nothing, and Bi's in Bi₂Se₃ by over half.", "The gradients are those of the magnetic state, whose order, uneven filling of the orbitals or slight distortion can give a site a gradient or an asymmetry that the structure's symmetry forbids. Where it makes a site's atoms differ, the largest is given. An NQR line leaves out the hyperfine field of that order, which would split it.", "The remaining notes are on the crystal's structure and ground state.", "A partly filled 5f shell has several states in r²SCAN, and a calculation can end in one that is up to 0.1 eV per atom above the lowest, with another gap and another ranking of the magnetic orders. In our tests, r²SCAN's volumes for metals with moments on uranium, plutonium or americium ran from 6% too small to 15% too large.", "The ground state's moments on neptunium are the spins alone, without the orbital moments that spin–orbit coupling brings. The real moments on neptunium, and their order, may be quite different, and in many such metals they vanish.", "DFT can miss strong correlation in the 5f bands of neptunium, so the real states at the Fermi level may be quite different.", "r²SCAN can give a metal moments that are too large, or that the real one lacks, and can choose the wrong order."], "caution": "Some of these results are doubtful; see the notes after them.", "structure": {"cell": {"a": 5.611, "b": 9.73, "c": 5.604, "beta": 109.37}, "sites": [["Sc", "2a", 0, 0, 0], ["Sc", "4g", 0, 0.3298, 0], ["Sc", "4h", 0, 0.1661, 0.5], ["Np", "2d", 0, 0.5, 0.5], ["N", "4i", 0.2456, 0, 0.7512], ["N", "8j", 0.2538, 0.3308, 0.7537]], "relaxed_in": "r²SCAN", "starting_structure": "a calculated one from the Alexandria database"}, "values": {"sites": {"Sc1": {"Vzz_1e21_V_per_m2": -1.11, "asymmetry": 0.35, "Vzz_axis": "towards a neighbouring N", "isotope": "45Sc", "quadrupole_coupling_size_MHz": 5.9, "highest_NQR_line_MHz": 1.25}, "Sc2": {"Vzz_1e21_V_per_m2": 0.4, "asymmetry": 0.29, "Vzz_axis": "towards a neighbouring N", "isotope": "45Sc", "quadrupole_coupling_size_MHz": 2.12, "highest_NQR_line_MHz": 0.45}, "Sc3": {"Vzz_1e21_V_per_m2": -0.12, "asymmetry": 0.03, "Vzz_axis": "at 57° to its shortest bond (to N)", "isotope": "45Sc", "quadrupole_coupling_size_MHz": 0.627, "highest_NQR_line_MHz": 0.134}, "Np": {"Vzz_1e21_V_per_m2": null}, "N1": {"Vzz_1e21_V_per_m2": -1.38, "asymmetry": 0.11, "isotope": "14N", "quadrupole_coupling_size_MHz": 0.682, "highest_NQR_line_MHz": 0.531}, "N2": {"Vzz_1e21_V_per_m2": -1.35, "asymmetry": 0.1, "isotope": "14N", "quadrupole_coupling_size_MHz": 0.667, "highest_NQR_line_MHz": 0.517}}}, "ground_state": {"method": "r²SCAN", "program": "dft", "energy_above_hull_meV_per_atom": 32, "magnetic_order": "antiferromagnetic"}, "notes_on_the_results": {"notes": ["In 10²¹ V/m², Vzz comes out as +1.52 (asymmetry 0.99) at Np. That isn't given as a value, since the f shell may be partly filled, and this calculation can't be relied on for which of its orbitals are filled.", "At N1 and N2, a coarser mesh of k-points may change the gradient by up to a quarter, or by 0.04 × 10²¹ V/m² where it is small.", "Where the asymmetry is near 1, Vzz's sign and axis say little."]}, "run_times": {"this_property": ["r²SCAN single point with electric field gradients, 2 runs (24 atoms, spin-polarised): 2.9 min (300 k-points) and 6.0 min (720 k-points) on 16 vCPUs (Intel Xeon)."]}}